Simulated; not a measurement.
{"property": "core-level binding energies and their shifts (XPS)", "surface": "Ir(111), with a quarter layer of O in fcc hollows (2×2)", "species": "SOCl2 (thionyl chloride), after a reaction on the surface. It is split into ClOS (bonded to the surface's Ir and O) and Cl (bonded to the surface's Ir). Within the adsorbate 1 S–Cl bond opened. Within the slab 2 Ir–O bonds opened.", "structure_from": "r²SCAN+rVV10 in our DFT code relaxed it, after a search with a learned potential. That search was for the whole adsorbate and met this product on the way, so other products may lie lower, and the barrier to it wasn't calculated. In that functional it lies at -3.13 eV from the clean slab and the free adsorbate.", "series": ["Core levels of the products of the adsorption of chlorinating gases on Ir(111), with a quarter layer of O in fcc hollows (2×2), changing the gas", "Core levels of the products of the adsorption of compounds of S on Ir(111), with a quarter layer of O in fcc hollows (2×2), changing the ligands"], "slab": "The slab was cut from the bulk crystal, with 4 atomic layers. The lowest 2 are held at the bulk's places. Here its cell has 64 Ir, 5 O, S and 2 Cl in all, on 1.02 nm², which makes 0.98 of the added species per nm².", "definition": "A binding energy is the energy that takes one electron out of that atom's core shell, with the other electrons relaxed and the nuclei held, as in the main line of an X-ray photoelectron spectrum (XPS). It counts from the Fermi level. For a shift from a gas, the clean face's work function is added. A shift is this line less the other, so that a positive one is a higher binding energy. Its initial-state part is the change in the depth of the shell's Kohn–Sham level without a hole, and its final-state part is the rest, which is negative where the hole is better screened. Satellites, multiplets and vibrations are left out.", "method": "Plane-wave PAW DFT in VASP 6.6.1, in r²SCAN, RPBE and PBEsol, all on that one structure, with a cutoff of 450 eV, real-space projectors, Gaussian smearing of 0.15 eV, a shifted 3×3 mesh, and the Coulomb kernel cut off across the vacuum. The PAW files are Ir, O, S_GW and Cl_GW. Each energy is the difference of two self-consistent total energies, with and without the hole (ΔSCF). The hole is spherical and has no spin, and the rest of the core is frozen. The runs have no spin. The electron goes to the Fermi level. Our own classical correction, for a charge and its mirror image with the calculated dipole, takes out the repulsion of the hole's periodic images. Charges are Bader's, from critic2, and count the hole's own. They're only a rough guide to a shift, since a hole makes its atom's basin swell, and the border between two atoms of one element moves easily. So a species' gain of Bader electrons overstates what the hole draws from the slab, most of all where its atom is bonded to the surface. A bond here is a distance within about 0.4 Å of the sum of two covalent radii.", "scale": "The calculation gives only differences, so each functional is made to match one measured line of each element, which no shift depends on: Cl 2p3/2 at 207.39 eV in HCl gas (as given by Beach, 1985); S 2p3/2 at 170.2 eV in H2S gas (as given by Jolly, 1980); O 1s at 539.9 eV in H2O gas (as given by Ozaki et al., 2016); Ir 4f7/2 at 60.8 eV from the Fermi level in iridium (as given by the X-Ray Data Booklet).", "known_errors": "Our lab check was on faces of metals, clean and with atoms or small molecules. r²SCAN missed 19 measured shifts of the substrate's own top atoms by 0.07 eV on average, or 20% of their mean size (RPBE by 0.06 eV and PBEsol by 0.06 eV), and by 0.1 at most, and had the right sign in 15 of the 15 of 0.2 eV or more. It missed 34 binding energies by 0.20 eV on average, or 0.05% (RPBE by 0.26 eV and PBEsol by 0.27 eV), and by 0.7 at most. In a change of those from one species or surface to another it missed by 0.29 eV, or 23% of the changes' mean size. That met our own marks. On the molecules by which we chose the PAW files, r²SCAN's shifts differed on average from those of all-electron PySCF, whose whole core relaxes, by 0.09 eV for Cl (3%; 7 molecules; 0.03 eV in the final-state part alone), 0.29 eV for S (6%; 6 molecules; 0.05 eV in the final-state part alone) and 0.03 eV for O (2%; 8 molecules; 0.05 eV in the final-state part alone). No all-electron calculation has tested the frozen core of Ir. In tests on Al, Cu or Ru, a line moved by 0.02 eV on average and 0.07 at most with the holes twice as far apart, at the same coverage (6 holes, in PBEsol); by 0.01 eV on average and 0.02 at most with a finer k-mesh (6 holes, in PBEsol); by 0.04 eV on average and 0.14 at most with a cutoff of 600 eV and exact projectors (6 holes, in r²SCAN). At the top of a tall species the holes' distance moved one by 0.11 eV. No thicker slab of a metal was tested. No shift of a surface species from a free molecule was checked against measurements, and such a one also has the error of the face's vacuum level. The lines are for this coverage, and include the field of the species in the other cells. In three PBEsol tests outside metals, a quarter of the coverage moved a line by 0.14 to 0.37 eV, or 14 to 27% of the species' change to the vacuum level. A line also depends on its structure: bonds 0.02 Å shorter moved one molecule's Hf 4f by 0.22 eV.", "substrate": {"about": "Its own lines are of a hole in a supercell of 64 atoms of the bulk crystal, at the slab's calculated lattice. The scales' crystals have lattices of their own, so even a pure metal's line can differ a little from the one that sets its scale.", "binding_energy_eV": {"Ir 4f7/2": {"r²SCAN": 60.81, "RPBE": 60.81, "PBEsol": 60.81}}, "clean_face's_work_function_eV": {"r²SCAN": 5.71, "RPBE": 5.47, "PBEsol": 5.73}, "work_function_with_the_species_in_r²SCAN_eV": 5.98}, "lines": [{"line": "Cl 2p3/2", "atom": "Cl1", "which_is": "Cl, bonded to 3 Ir of the surface", "atoms_like_it_with_itself": 1, "bond_lengths_ang": {"surface Ir": [2.45, 2.47, 2.61]}, "height_over_the_clean_face's_outermost_heavy_atom_ang": 0.7, "binding_energy_eV": {"r²SCAN": 198.38, "RPBE": 198.49, "PBEsol": 198.56}, "shifts": [{"from": "free SOCl2's Cl bonded to S", "eV": {"r²SCAN": -2.34, "RPBE": -2.36, "PBEsol": -2.13}, "initial-state_part_in_r²SCAN_eV": 0.93, "final-state_part_in_r²SCAN_eV": -3.27}], "in_r²SCAN": {"bader_charge_without_and_with_the_hole_e": [-0.32, 0.04], "species'_gain_of_bader_electrons_with_the_hole": 0.69, "correction_for_the_hole's_images_already_included_eV": 0.0}}, {"line": "S 2p3/2", "atom": "S2", "which_is": "S in OS, bonded to O, and to O and Ir of the surface", "atoms_like_it_with_itself": 1, "bond_lengths_ang": {"O": [1.43], "surface O": [1.5], "surface Ir": [2.18]}, "height_over_the_clean_face's_outermost_heavy_atom_ang": 0.9, "binding_energy_eV": {"r²SCAN": 165.37, "RPBE": 165.26, "PBEsol": 165.28}, "shifts": [{"from": "free SOCl2's S bonded to O and 2 Cl", "eV": {"r²SCAN": -3.31, "RPBE": -3.36, "PBEsol": -3.14}, "initial-state_part_in_r²SCAN_eV": 0.39, "final-state_part_in_r²SCAN_eV": -3.7}], "in_r²SCAN": {"bader_charge_without_and_with_the_hole_e": [2.19, 1.58], "species'_gain_of_bader_electrons_with_the_hole": 1.34, "correction_for_the_hole's_images_already_included_eV": 0.0}}, {"line": "O 1s", "atom": "O3", "which_is": "O in OS, bonded to S", "atoms_like_it_with_itself": 1, "bond_lengths_ang": {"S": [1.43]}, "height_over_the_clean_face's_outermost_heavy_atom_ang": 2.1, "binding_energy_eV": {"r²SCAN": 530.7, "RPBE": 530.7, "PBEsol": 530.81}, "shifts": [{"from": "free SOCl2's O bonded to S", "eV": {"r²SCAN": -2.73, "RPBE": -2.84, "PBEsol": -2.65}, "initial-state_part_in_r²SCAN_eV": 0.13, "final-state_part_in_r²SCAN_eV": -2.86}], "in_r²SCAN": {"bader_charge_without_and_with_the_hole_e": [-1.17, -0.75], "species'_gain_of_bader_electrons_with_the_hole": 0.85, "correction_for_the_hole's_images_already_included_eV": -0.02}}, {"line": "Cl 2p3/2", "atom": "Cl4", "which_is": "Cl, bonded to Ir of the surface", "atoms_like_it_with_itself": 1, "bond_lengths_ang": {"surface Ir": [2.39]}, "height_over_the_clean_face's_outermost_heavy_atom_ang": 1.1, "binding_energy_eV": {"r²SCAN": 197.51, "RPBE": 197.62, "PBEsol": 197.69}, "shifts": [{"from": "free SOCl2's Cl bonded to S", "eV": {"r²SCAN": -3.2, "RPBE": -3.24, "PBEsol": -3.0}, "initial-state_part_in_r²SCAN_eV": -0.14, "final-state_part_in_r²SCAN_eV": -3.06}], "in_r²SCAN": {"bader_charge_without_and_with_the_hole_e": [-0.35, 0.05], "species'_gain_of_bader_electrons_with_the_hole": 0.72, "correction_for_the_hole's_images_already_included_eV": -0.01}}, {"line": "Ir 4f7/2", "atom": "Ir5", "which_is": "surface Ir bonded to 9 Ir, and to Cl of the species", "atoms_like_it_with_itself": 3, "bond_lengths_ang": {"Ir": "2.62 to 2.77", "species Cl": [2.45]}, "height_over_the_clean_face's_outermost_heavy_atom_ang": -1.2, "binding_energy_eV": {"r²SCAN": 60.58, "RPBE": 60.58, "PBEsol": 60.59}, "shifts": [{"from": "the substrate's own line", "eV": {"r²SCAN": -0.23, "RPBE": -0.23, "PBEsol": -0.22}, "initial-state_part_in_r²SCAN_eV": -0.24, "final-state_part_in_r²SCAN_eV": 0.01}], "in_r²SCAN": {"bader_charge_without_and_with_the_hole_e": [0.09, -0.07], "range_of_the_like_atoms'_initial-state_shifts_from_this_one_eV": [-0.25, 0.05], "correction_for_the_hole's_images_already_included_eV": 0.0}}, {"line": "O 1s", "atom": "O6", "which_is": "surface O bonded to Ir, and to S of the species", "atoms_like_it_with_itself": 1, "bond_lengths_ang": {"Ir": [2.23], "species S": [1.5]}, "height_over_the_clean_face's_outermost_heavy_atom_ang": 0.9, "binding_energy_eV": {"r²SCAN": 530.82, "RPBE": 530.81, "PBEsol": 530.96}, "in_r²SCAN": {"bader_charge_without_and_with_the_hole_e": [-1.16, -0.76], "correction_for_the_hole's_images_already_included_eV": -0.01}}, {"line": "Ir 4f7/2", "atom": "Ir7", "which_is": "surface Ir bonded to O and 9 Ir, and to Cl of the species", "atoms_like_it_with_itself": 1, "bond_lengths_ang": {"O": [2.05], "Ir": "2.64 to 2.84", "species Cl": [2.61]}, "height_over_the_clean_face's_outermost_heavy_atom_ang": -1.2, "binding_energy_eV": {"r²SCAN": 60.69, "RPBE": 60.7, "PBEsol": 60.71}, "shifts": [{"from": "the substrate's own line", "eV": {"r²SCAN": -0.12, "RPBE": -0.11, "PBEsol": -0.1}, "initial-state_part_in_r²SCAN_eV": -0.08, "final-state_part_in_r²SCAN_eV": -0.04}], "in_r²SCAN": {"bader_charge_without_and_with_the_hole_e": [0.29, 0.12], "correction_for_the_hole's_images_already_included_eV": 0.0}}, {"line": "Ir 4f7/2", "atom": "Ir8", "which_is": "surface Ir bonded to 9 Ir, and to S of the species", "atoms_like_it_with_itself": 1, "bond_lengths_ang": {"Ir": "2.71 to 2.78", "species S": [2.18]}, "height_over_the_clean_face's_outermost_heavy_atom_ang": -1.1, "binding_energy_eV": {"r²SCAN": 60.67, "RPBE": 60.65, "PBEsol": 60.64}, "shifts": [{"from": "the substrate's own line", "eV": {"r²SCAN": -0.14, "RPBE": -0.16, "PBEsol": -0.16}, "initial-state_part_in_r²SCAN_eV": -0.32, "final-state_part_in_r²SCAN_eV": 0.18}], "in_r²SCAN": {"bader_charge_without_and_with_the_hole_e": [-0.01, -0.17], "correction_for_the_hole's_images_already_included_eV": 0.0}}], "agreement_of_the_functionals": {"shifts_whose_sign_they_agree_on": 7, "shifts_whose_sign_they_disagree_on": 0, "their_mean_span": "0.13 eV, or 8% of the shifts' mean size"}, "clean_face's_top_atoms'_binding_energies_in_r²SCAN_eV": ["O bonded to 3 Ir, 0.0 Å deep: 530.22", "Ir bonded to O and 9 Ir, 1.2 Å deep: 60.71", "Ir bonded to 9 Ir, 1.3 Å deep: 60.08", "Ir bonded to 12 Ir, 3.4 Å deep: 60.88"], "structure": {"about": "In Å, with z along the outward normal. The atoms with lines are numbered, and the rest of the species and the slab's nearest atoms follow.", "cell_ang": [[10.844, 0.0, 0.0], [-5.422, 9.391, 0.0], [0.0, 0.0, 20.0]], "atoms": ["Cl1 0.00 0.00 0.00", "S2 -4.91 -0.86 0.22", "O3 -5.59 -1.21 1.42", "Cl4 -2.59 -1.92 0.43", "Ir5 -1.19 0.87 -1.95", "O6 -4.28 0.51 0.23", "Ir7 1.55 0.91 -1.89", "Ir8 -5.23 -1.50 -1.84", "O 2.95 0.03 -0.69", "Ir -3.89 0.88 -1.93", "Ir -2.51 -1.57 -1.93", "Ir 0.18 -1.51 -1.95", "Ir -2.52 1.60 -4.08", "Ir 0.20 3.18 -1.92", "Ir -2.52 3.17 -1.97", "Ir 2.90 3.20 -1.97", "Ir 0.19 1.62 -4.12", "Ir -1.18 -0.74 -4.12", "Ir 2.88 1.61 -4.14", "Ir -7.93 -1.59 -1.90", "Ir -6.63 -3.84 -1.88", "Ir 4.28 0.91 -1.94", "Ir -3.86 -3.88 -1.93", "Ir -3.87 -0.74 -4.12", "Ir -5.23 -3.06 -4.13", "Ir -6.58 -0.74 -4.14", "Ir 1.55 -0.74 -4.15", "O -5.25 -4.64 -0.64", "Ir -1.18 -3.88 -1.93", "Ir 5.60 3.17 -1.91"]}, "run_times": ["the ground state of a slab in VASP, in PBEsol and then RPBE and then r²SCAN (72 atoms): 3,230 s on 16 vCPUs (AMD EPYC).", "a core hole of a slab in VASP, in PBEsol and then RPBE and then r²SCAN, 8 runs (72 atoms): 1,961 to 3,205 s each on 16 vCPUs (AMD EPYC, Intel Xeon)."]}